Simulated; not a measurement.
{"formula": "Ba3Pd3Zn", "space_group": "Cmcm", "property": "orbital make-up of the electronic states", "method": {"name": "r²SCAN, with Löwdin's projections of the states", "program": "our DFT code", "known_error": "In our tests on 61 crystals, our DFT code and VASP agreed within 0.05 eV on a centre and 1 point on a share nine times in ten, but another choice of orbitals often changes a share by 10 to 60% of itself, and typically moves a centre by 0.1 eV, or by 0.3 for an early metal's d and 0.7 for a metal's p."}, "notes": ["Our DFT code projects the states on free atoms' orbitals, made orthogonal by Löwdin's method, and our own script averages over energy, so counts and shares are approximate.", "A shell's centre is the mean energy of the middle 80% of its filled states, over all its element's atoms, and its marks are the means around their 10% and 90% points. Its count includes its share of the bonds, so a formally empty shell has one too.", "In our tests against measurement (in arXiv:1505.05245 and arXiv:2007.11150), r²SCAN put the d states of Zn and Cd 1.6 to 3.2 eV too high.", "Energies are from the Fermi level, and states are counted down to −12 eV, or −17 for Ba 5p and Zn 3d. A shell may have gaps between its marks, so its centre is a mean and needn't be a level. Weight in a distant band can pull a mark far out, and the centre too.", "Densities of states are of both spins, and are converged to about 5%, except beside narrow peaks and in dips. Those at the Fermi level are averaged over about 0.1 eV, so beside a steep edge they take in its tail.", "The rest of the states lies in shells that aren't named, such as most elements' outer s, or in no orbital, as between the atoms. Most metals' empty p shells aren't projected on, so their neighbours' counts and shares take in part of that weight.", "The empty d shell of Ba is projected on for the shares, and not for the counts.", "The d shell of Ba is wide enough to take in part of the neighbours' states, so its weight at the Fermi level can be too high.", "These states are calculated without spin–orbit coupling, which would split Ba 5p."], "values": {"filled_shells": {"Ba 5p": {"electrons_per_atom": 6.0, "centre_eV": -14.03, "lower_mark_eV": -14.4, "upper_mark_eV": -13.7}, "Pd 4d": {"electrons_per_atom": 9.6, "centre_eV": -2.77, "lower_mark_eV": -3.5, "upper_mark_eV": -2.0}, "Zn 3d": {"electrons_per_atom": 10.0, "centre_eV": -7.36, "lower_mark_eV": -7.4, "upper_mark_eV": -7.3}}, "states_at_the_fermi_level_per_eV_per_atom": 0.54, "mean_states_per_eV_per_atom_in_ranges_from_the_fermi_level": {"−1.5 to 0 eV": 0.36, "−0.3 to 0 eV": 0.51, "0 to 0.3 eV": 0.54, "0 to 1.5 eV": 0.74}, "shares_at_the_fermi_level_percent": {"Ba 5d": 55, "Pd 4d": 13, "the rest": 32}, "states_at_the_fermi_level_per_eV_per_atom_of_its_element": {"Ba 5d": 0.7, "Pd 4d": 0.16, "Zn 3d": 0.007}}, "structure": {"cell": {"a": 4.47, "b": 11.625, "c": 15.01}, "sites": [["Ba", "4c", 0, 0.0077, 0.25], ["Ba", "8f", 0, 0.2817, 0.1048], ["Pd", "4c", 0, 0.6996, 0.25], ["Pd", "8f", 0, 0.4342, 0.5791], ["Zn", "4a", 0, 0, 0]], "relaxed_in": "r²SCAN", "starting_structure": "a guess, made by putting other elements into another crystal's structure, and relaxing or resizing it with learned potentials"}, "ground_state": {"method": "r²SCAN", "program": "our DFT code", "energy_above_hull_meV_per_atom": 30, "magnetic_order": "none"}, "notes_on_the_results": {"notes": ["Within 1.5 eV of the Fermi level the density of states, per eV and atom and averaged over about 0.1 eV, is highest (1.07) at the upper end of that range. Within 1.5 eV of the Fermi level it is lowest (0.19) at −1.20 eV.", "The remaining notes are on the crystal's structure and ground state.", "Another structure of this formula, one from Alexandria in space group C2/m, lies 8 meV per atom below the crystal."]}, "run_times": {"this_property": ["Our DFT code, r²SCAN single point with density of states, 2 runs (14 atoms, 243 k-points, 1,280-point k-mesh for the density of states): 83 to 93 s each on 16 vCPUs (Intel Xeon).", "Of these, the runs added for the analysis of the shells (methods run: r²SCAN) used 25 vCPU-minutes.", "Of these, the runs added for the analysis of the Fermi level (methods run: r²SCAN) used 22 vCPU-minutes.", "A calculation may also rest on runs that weren't added for it."]}}